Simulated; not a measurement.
{"series": "Crystals in Pm-3m with 1 In and 3 X in the primitive cell (further candidates)", "what_changes": "the element X, and at times its site or the structure's type", "about": "These values are gathered from the members' own records, and the series may have further members that aren't given here. A pair of members is compared in the methods that have both. The methods disagree on it if two put it in opposite orders, each by more than any stated margin, and it's otherwise too close to tell if one is within that margin. Signs are counted likewise. A percentage is null where the mean size is within the margin. Agreement between methods doesn't show that they're right.", "quantities": [{"quantity": "the mean ρλ at 295 K, in 1e-16 Ω m²", "methods_and_checks": ["Plane-wave PAW DFT, on perfect crystals, each at its functional's own 0 K lattice."], "members": [{"member": "Mg3In (space group Pm-3m)", "r²SCAN": 9.65, "PBEsol": 9.02, "RPBE": 9.13, "r²SCAN with spin–orbit coupling": 9.83, "LAK": 9.57, "TASK": 11.2, "HSE06": 9.33}, {"member": "Pd3In (space group Pm-3m)", "note": "In HSE06 the program warned of a possible lower state, with a gap or unpaired spins, though true metals can get that warning too. A search of the primitive cell found none.", "r²SCAN": 9.95, "PBEsol": 9.52, "RPBE": 10.4, "r²SCAN with spin–orbit coupling": 10.2, "LAK": 10.4, "TASK": 10.3, "HSE06": 11.3}, {"member": "Ag3In (space group Pm-3m)", "note": "In HSE06 the program warned of a possible lower state, with a gap or unpaired spins, though true metals can get that warning too. A search of the primitive cell found none.", "r²SCAN": 9.12, "PBEsol": 9.0, "RPBE": 9.5, "r²SCAN with spin–orbit coupling": 9.19, "LAK": 9.13, "TASK": 9.07, "HSE06": 9.18}, {"member": "Cd3In (space group Pm-3m)", "note": "In r²SCAN with spin–orbit coupling the program warned that its phonons hadn't converged with their meshes. Its lattice has imaginary harmonic phonons at 295 K in r²SCAN and r²SCAN with spin–orbit coupling, of up to 0.46i meV. Whether the real crystal keeps this structure wasn't calculated.", "r²SCAN": 8.59, "PBEsol": 8.35, "RPBE": 9.59, "r²SCAN with spin–orbit coupling": 8.67, "LAK": 8.44, "TASK": 8.59, "HSE06": 8.45}], "agreement": {"margin": 0.05, "all methods": {"on_each_member's_sign": {"agree": 4, "disagree": 0}, "on_each_pair's_order": {"agree": 2, "disagree": 4}}, "PBEsol against r²SCAN": {"on_each_member's_sign": {"agree": 4, "disagree": 0}, "on_each_pair's_order": {"agree": 5, "disagree": 0, "too_close_to_tell": 1}, "mean_difference": -0.355, "mean_absolute_difference_as_percent_of_the_mean_size": 3.8, "mean_absolute_difference_in_changes_between_members_as_percent_of_their_mean_size": 37.3}, "RPBE against r²SCAN": {"on_each_member's_sign": {"agree": 4, "disagree": 0}, "on_each_pair's_order": {"agree": 3, "disagree": 3}, "mean_difference": 0.328, "mean_absolute_difference_as_percent_of_the_mean_size": 6.3, "mean_absolute_difference_in_changes_between_members_as_percent_of_their_mean_size": 100.4}, "r²SCAN with spin–orbit coupling against r²SCAN": {"on_each_member's_sign": {"agree": 4, "disagree": 0}, "on_each_pair's_order": {"agree": 6, "disagree": 0}, "mean_difference": 0.145, "mean_absolute_difference_as_percent_of_the_mean_size": 1.6, "mean_absolute_difference_in_changes_between_members_as_percent_of_their_mean_size": 13.9}, "LAK against r²SCAN": {"on_each_member's_sign": {"agree": 4, "disagree": 0}, "on_each_pair's_order": {"agree": 6, "disagree": 0}, "mean_difference": 0.0575, "mean_absolute_difference_as_percent_of_the_mean_size": 1.8, "mean_absolute_difference_in_changes_between_members_as_percent_of_their_mean_size": 41.0}, "TASK against r²SCAN": {"on_each_member's_sign": {"agree": 4, "disagree": 0}, "on_each_pair's_order": {"agree": 5, "disagree": 1}, "mean_difference": 0.463, "mean_absolute_difference_as_percent_of_the_mean_size": 5.2, "mean_absolute_difference_in_changes_between_members_as_percent_of_their_mean_size": 111.7}, "HSE06 against r²SCAN": {"on_each_member's_sign": {"agree": 4, "disagree": 0}, "on_each_pair's_order": {"agree": 6, "disagree": 0}, "mean_difference": 0.238, "mean_absolute_difference_as_percent_of_the_mean_size": 5.0, "mean_absolute_difference_in_changes_between_members_as_percent_of_their_mean_size": 113.0}}}, {"quantity": "the bulk's mean phonon-limited resistivity at 295 K, in µΩ cm", "methods_and_checks": ["Plane-wave PAW DFT, on perfect crystals, each at its functional's own 0 K lattice. The linearised Boltzmann equation was solved with harmonic phonons and their couplings from density-functional perturbation theory. It leaves out thermal expansion, anharmonicity, defects, and scattering by other electrons or by spins. A mean resistivity is that of the mean conductivity. A mean free path is the Fermi surface's ρλ over the resistivity, unless it's weighted by the current. This method missed its lab check. At room temperature the main method differed from the measured phonon-limited resistivities of 10 compounds by a factor of 1.6 on average (7 too low). Studies of one compound can differ by 70%. It differed from 16 less certain values, most of which include defects' resistance, by a factor of 1.9 on average (15 too low)."], "members": [{"member": "Mg3In (space group Pm-3m)", "r²SCAN": 6.12, "PBEsol": 5.86, "RPBE": 6.25, "r²SCAN with spin–orbit coupling": 6.35}, {"member": "Pd3In (space group Pm-3m)", "r²SCAN": 9.91, "PBEsol": 10.4, "RPBE": 12.2, "r²SCAN with spin–orbit coupling": 10.7}, {"member": "Ag3In (space group Pm-3m)", "r²SCAN": 5.67, "PBEsol": 5.06, "RPBE": 6.88, "r²SCAN with spin–orbit coupling": 5.79}, {"member": "Cd3In (space group Pm-3m)", "note": "In r²SCAN with spin–orbit coupling the program warned that its phonons hadn't converged with their meshes. Its lattice has imaginary harmonic phonons at 295 K in r²SCAN and r²SCAN with spin–orbit coupling, of up to 0.46i meV. Whether the real crystal keeps this structure wasn't calculated.", "PBEsol": 7.87, "RPBE": 14.2}], "agreement": {"margin": 0.05, "all methods": {"on_each_member's_sign": {"agree": 4, "disagree": 0}, "on_each_pair's_order": {"agree": 4, "disagree": 2}}, "RPBE against PBEsol": {"on_each_member's_sign": {"agree": 4, "disagree": 0}, "on_each_pair's_order": {"agree": 4, "disagree": 2}, "mean_difference": 2.58, "mean_absolute_difference_as_percent_of_the_mean_size": 35.4, "mean_absolute_difference_in_changes_between_members_as_percent_of_their_mean_size": 98.9}, "r²SCAN against PBEsol": {"on_each_member's_sign": {"agree": 3, "disagree": 0}, "on_each_pair's_order": {"agree": 3, "disagree": 0}, "mean_difference": 0.127, "mean_absolute_difference_as_percent_of_the_mean_size": 6.4, "mean_absolute_difference_in_changes_between_members_as_percent_of_their_mean_size": 20.6}, "r²SCAN with spin–orbit coupling against PBEsol": {"on_each_member's_sign": {"agree": 3, "disagree": 0}, "on_each_pair's_order": {"agree": 3, "disagree": 0}, "mean_difference": 0.507, "mean_absolute_difference_as_percent_of_the_mean_size": 7.1, "mean_absolute_difference_in_changes_between_members_as_percent_of_their_mean_size": 8.1}}}, {"quantity": "the mean resistivity of a 10 nm square line with diffuse walls at 295 K, in µΩ cm", "methods_and_checks": ["Plane-wave PAW DFT, on perfect crystals, each at its functional's own 0 K lattice. Each film or square line is a flawless single crystal at 295 K, with the bulk's bands, and with walls that are assumed to scatter every electron diffusely. Grain boundaries, liners, surface states and confinement are left out, so the narrowest widths only show that model's limit. It's solved in the relaxation-time approximation, in which each state takes the transport time of the nearest patch of the Fermi surface in the bulk's full Boltzmann solution for scattering by phonons. A mean is over 192 evenly spread orientations, as for long grains in series. This model passed its lab check on elemental metals' films. With diffuse faces the main method differed from 16 measured rises in resistivity of thin single-crystal films, of 6 elemental metals and nearly all from one laboratory, by 39% on average (12 too low), where our limit for passing is 50%, and gave about half of the one magnet's. It differed from 12 less certain values by a factor of 1.5 on average. An earlier study of this model missed a stricter limit on more films. Lines are unchecked. No compound has a firm check."], "members": [{"member": "Mg3In (space group Pm-3m)", "r²SCAN": 15.6, "PBEsol": 14.7, "RPBE": 15.1, "r²SCAN with spin–orbit coupling": 16.0}, {"member": "Pd3In (space group Pm-3m)", "r²SCAN": 20.9, "PBEsol": 20.8, "RPBE": 23.6, "r²SCAN with spin–orbit coupling": 21.8}, {"member": "Ag3In (space group Pm-3m)", "r²SCAN": 14.8, "PBEsol": 14.1, "RPBE": 16.4, "r²SCAN with spin–orbit coupling": 15.0}, {"member": "Cd3In (space group Pm-3m)", "note": "In r²SCAN with spin–orbit coupling the program warned that its phonons hadn't converged with their meshes. Its lattice has imaginary harmonic phonons at 295 K in r²SCAN and r²SCAN with spin–orbit coupling, of up to 0.46i meV. Whether the real crystal keeps this structure wasn't calculated.", "PBEsol": 15.8, "RPBE": 23.1}], "agreement": {"margin": 0.2, "all methods": {"on_each_member's_sign": {"agree": 4, "disagree": 0}, "on_each_pair's_order": {"agree": 5, "disagree": 1}}, "RPBE against PBEsol": {"on_each_member's_sign": {"agree": 4, "disagree": 0}, "on_each_pair's_order": {"agree": 5, "disagree": 1}, "mean_difference": 3.2, "mean_absolute_difference_as_percent_of_the_mean_size": 19.6, "mean_absolute_difference_in_changes_between_members_as_percent_of_their_mean_size": 100.0}, "r²SCAN against PBEsol": {"on_each_member's_sign": {"agree": 3, "disagree": 0}, "on_each_pair's_order": {"agree": 3, "disagree": 0}, "mean_difference": 0.567, "mean_absolute_difference_as_percent_of_the_mean_size": 3.4, "mean_absolute_difference_in_changes_between_members_as_percent_of_their_mean_size": 11.9}, "r²SCAN with spin–orbit coupling against PBEsol": {"on_each_member's_sign": {"agree": 3, "disagree": 0}, "on_each_pair's_order": {"agree": 3, "disagree": 0}, "mean_difference": 1.07, "mean_absolute_difference_as_percent_of_the_mean_size": 6.5, "mean_absolute_difference_in_changes_between_members_as_percent_of_their_mean_size": 6.0}}}]}